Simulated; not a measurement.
{"formula": "K2CdPt2O6", "space_group": "C2/m", "property": "electric field gradients and quadrupole couplings", "method": {"name": "r²SCAN", "program": "dft", "known_error": "In our tests on 74 crystals, 83 quadrupole couplings of various elements lay typically 10% from the measured ones, and within 25% four times in five, though small ones can be far off."}, "notes": ["The gradients are for atoms at rest. Vzz is the tensor's principal value of largest size. A coupling is the size of eQVzz/h, for the isotope's tabulated quadrupole moment Q (Stone, IAEA, INDC(NDS)-0833, 2021). A site's number counts its element's sites in the structure's order.", "Spin–orbit coupling is left out, which can move the gradients at and beside Pt. In our tests it moved some heavy elements' by next to nothing, and Bi's in Bi₂Se₃ by over half.", "The remaining notes are on the crystal's structure and ground state.", "The gap of an oxide of Zn, Cd, In or tetravalent Sn in r²SCAN is often half the real one."], "caution": "Some of these results are doubtful; see the notes after them.", "structure": {"cell": {"a": 5.5, "b": 9.697, "c": 6.289, "beta": 106.25}, "sites": [["K", "4g", 0, 0.1616, 0], ["Cd", "2c", 0, 0, 0.5], ["Pt", "4h", 0, 0.3343, 0.5], ["O", "4i", 0.3072, 0, 0.3254], ["O", "8j", 0.2327, 0.1817, 0.6718]], "relaxed_in": "r²SCAN", "starting_structure": "a guess, made by putting other elements into another crystal's structure, and relaxing or resizing it with learned potentials"}, "values": {"sites": {"K": {"Vzz_1e21_V_per_m2": -4.04, "asymmetry": 0.12, "Vzz_axis": "at 38° to its shortest bond (to O)", "isotope": "39K", "quadrupole_coupling_size_MHz": 5.89, "highest_NQR_line_MHz": 2.95}, "Cd": {"Vzz_1e21_V_per_m2": 10.3, "asymmetry": 0.05}, "Pt": {"Vzz_1e21_V_per_m2": null}, "O1": {"Vzz_1e21_V_per_m2": -10.8, "asymmetry": 0.81, "isotope": "17O", "quadrupole_coupling_size_MHz": 6.67, "highest_NQR_line_MHz": 1.82}, "O2": {"Vzz_1e21_V_per_m2": -11.3, "asymmetry": 0.78, "isotope": "17O", "quadrupole_coupling_size_MHz": 6.97, "highest_NQR_line_MHz": 1.91}}}, "ground_state": {"method": "r²SCAN", "program": "dft", "energy_above_hull_meV_per_atom": 0, "magnetic_order": "none"}, "notes_on_the_results": {"notes": ["In 10²¹ V/m², Vzz comes out as +0.47 (asymmetry 0.37) at Pt. That isn't given as a value, since it's what is left of large parts that cancel, on which our codes have disagreed.", "Where the asymmetry is near 1, Vzz's sign and axis say little."]}, "run_times": {"this_property": ["r²SCAN single point with electric field gradients (11 atoms, 240 k-points): 19 s on 4 vCPUs (Intel Xeon)."]}}